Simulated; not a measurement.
{"formula": "ZrPtAuIn", "space_group": "F-43m", "property": "relaxed structure and formation energy", "method": {"name": "r²SCAN", "program": "dft", "known_error": "On alloys and other crystals with few anions or none in our tests, it missed measured formation enthalpies by 0.05 eV per atom and volumes by 1.5% on average. Its competing phases and elements may have used any of our builds. Put on one zero, their energies agreed within 0.13 meV per atom in nine of ten, but about one magnetic run in fifty ended in another state."}, "notes": ["A learned potential took the relaxation's first steps, and DFT finished it. No distortion of lower symmetry was looked for, except any that an order of spins or orbitals brings, so the crystal may be unstable against one.", "The values with spin–orbit coupling rest on a further run, with no atom moved. All the others leave it out.", "The hull is built from a list of measured and predicted phases of these elements, in the same method. Most of those were relaxed by a learned potential and then loosely by DFT, which in a few left the potential's cell as it was.", "In our tests the cohesive energies of 22 transition metals missed by 0.4 eV per atom on average, and a compound carries its elements' errors in proportion.", "The states at the Fermi level are averaged over about 0.1 eV.", "The formation energy is relative to ω-Zr (lower in r²SCAN than its usual form), fcc Pt, fcc Au and tetragonal In.", "Our list of phases has no other structure of this formula, so none was compared."], "values": {"formation_energy_eV_per_atom": -0.724, "energy_above_hull_meV_per_atom": 75, "cohesive_energy_eV_per_atom": 5.02, "band_gap_eV": 0.0, "states_at_fermi_level_per_eV_per_atom": 0.44, "unenhanced_sommerfeld_coefficient_mJ_per_K2_per_mol_of_atoms": 1.03, "density_g_per_cm3": 13.28, "volume_Å3_per_atom": 18.7, "magnetic_order": "none", "formation_energy_with_spin_orbit_eV_per_atom": -0.717, "band_gap_with_spin_orbit_eV": 0.0, "states_at_fermi_level_with_spin_orbit_per_eV_per_atom": 0.46, "dimensions_of_bonding": 3, "is_polar": false, "nearest_neighbours_Å": {"Pt–In": 2.9, "Zr–Au": 2.9}, "neighbours": {"Zr": "4 Au at 2.90 Å, 4 Pt at 2.90 Å and 6 In at 3.34 Å", "Pt": "4 In at 2.90 Å, 4 Zr at 2.90 Å and 6 Au at 3.34 Å", "Au": "4 Zr at 2.90 Å, 4 In at 2.90 Å and 6 Pt at 3.34 Å", "In": "4 Pt at 2.90 Å, 4 Au at 2.90 Å and 6 Zr at 3.34 Å"}, "lowest_mixture_of_other_formulas": [{"formula": "ZrPtAu", "space_group": "Cmcm", "share_of_atoms": 0.5, "formation_energy_eV_per_atom": -0.975, "structure_is_from": "Alexandria"}, {"formula": "PtAu2In6", "space_group": "Immm", "share_of_atoms": 0.25, "formation_energy_eV_per_atom": -0.419, "structure_is_by_analogy": true}, {"formula": "ZrPtIn", "space_group": "P-62c", "share_of_atoms": 0.167, "formation_energy_eV_per_atom": -0.932, "structure_is_by_analogy": true}, {"formula": "ZrAuIn", "space_group": "F-43m", "share_of_atoms": 0.083, "formation_energy_eV_per_atom": -0.617, "structure_is_from": "the Materials Project"}], "energy_above_that_mixture_meV_per_atom": 75}, "structure": {"cell": {"a": 6.688}, "sites": [["Zr", "4a", 0, 0, 0], ["Pt", "4c", 0.25, 0.25, 0.25], ["Au", "4d", 0.75, 0.75, 0.75], ["In", "4b", 0.5, 0.5, 0.5]], "relaxed_in": "r²SCAN", "before_relaxation": {"source": "a calculated one from the Alexandria database", "space_group": "F-43m", "cell": {"a": 6.736}, "sites": [["Zr", "4a", 0, 0, 0], ["Pt", "4c", 0.25, 0.25, 0.25], ["Au", "4d", 0.75, 0.75, 0.75], ["In", "4b", 0.5, 0.5, 0.5]]}}, "notes_on_the_results": {"notes": ["No lower state came from starting with parallel or opposed spins."]}, "run_times": {"relaxation_and_ground_state": ["The learned potential PET-MAD, first guess at the structure, which DFT may not use (4 atoms): 14 s on 4 vCPUs (AMD EPYC).", "r²SCAN single point, 8 runs: from 4 s (4 atoms, 432 k-points, light settings) to 13 s (8 atoms, 256 k-points, spin-polarised, light settings) on 4 vCPUs (AMD EPYC), summing to 59 s.", "r²SCAN relaxation, 2 runs (4 atoms): 9 s (8×8×8 k-mesh, 3 steps) and 18 s (14×14×14 k-mesh, 4 steps) on 4 vCPUs (AMD EPYC).", "r²SCAN single point with band energies (4 atoms, 9×9×9 k-mesh, bands at 108 k-points): 8 s on 4 vCPUs (AMD EPYC).", "r²SCAN single point with density of states (4 atoms, 12×12×12 k-mesh): 11 s on 4 vCPUs (AMD EPYC).", "r²SCAN+SOC single point with density of states (4 atoms, 12×12×12 k-mesh): 13 s on 16 vCPUs (AMD EPYC).", "Together these used 11 vCPU-minutes."]}}